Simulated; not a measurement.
{"formula": "BiBO3", "space_group": "R3m", "property": "orbital make-up of the electronic states", "method": {"name": "r²SCAN, with Löwdin's projections of the states", "program": "our DFT code", "known_error": "In our tests on 61 crystals, our DFT code and VASP agreed within 0.05 eV on a centre and 1 point on a share nine times in ten, but another choice of orbitals often changes a share by 10 to 60% of itself, and typically moves a centre by 0.1 eV, or by 0.3 for an early metal's d and 0.7 for a metal's p."}, "notes": ["Our DFT code projects the states on free atoms' orbitals, made orthogonal by Löwdin's method, and our own script averages over energy, so counts and shares are approximate.", "A shell's centre is the mean energy of the middle 80% of its filled states, over all its element's atoms, and its marks are the means around their 10% and 90% points. Its count includes its share of the bonds, so a formally empty shell has one too.", "What a shell has below the lowest energy that is counted, as in the 2s bands of N, O and F, is left out, so its count can be short.", "Energies are from the valence-band top, and states are counted down to −12 eV, or −17 for Bi 6s. A shell may have gaps between its marks, so its centre is a mean and needn't be a level. Weight in a distant band can pull a mark far out, and the centre too.", "The shares of the highest filled and the lowest empty state are means over any states that are degenerate with them. Those within 0.3 eV can differ, since a flatter band nearby can outweigh that state.", "The rest of the states lies in shells that aren't named, such as most elements' outer s, or in no orbital, as between the atoms.", "These states are calculated without spin–orbit coupling, which would split Bi 6p.", "The remaining notes are on the crystal's structure and ground state.", "With spin–orbit coupling a gap in r²SCAN is usually too narrow, so it needn't be nearer the real one than the gap without."], "caution": "The crystal's structure or ground state is in some doubt; see the notes after the results.", "values": {"filled_shells": {"Bi 6s": {"electrons_per_atom": 1.8, "centre_eV": -8.2, "lower_mark_eV": -10.2, "upper_mark_eV": -1.3}, "Bi 6p": {"electrons_per_atom": 1.3, "centre_eV": -4.09, "lower_mark_eV": -6.1, "upper_mark_eV": -1.5}, "B 2p": {"electrons_per_atom": 1.0, "centre_eV": -4.66, "lower_mark_eV": -6.8, "upper_mark_eV": -2.8}, "O 2p": {"electrons_per_atom": 5.0, "centre_eV": -2.97, "lower_mark_eV": -6.4, "upper_mark_eV": -0.7}}, "shares_within_0.3_eV_of_the_valence_band_top_percent": {"O 2p": 99, "the rest": 1}, "shares_within_0.3_eV_of_the_conduction_band_bottom_percent": {"Bi 6p": 66, "O 2p": 10, "B 2p": 5, "the rest": 18}, "shares_of_the_highest_filled_state_percent": {"O 2p": 100}, "shares_of_the_lowest_empty_state_percent": {"Bi 6p": 67, "O 2p": 9, "B 2p": 5, "the rest": 19}}, "structure": {"cell": {"a": 5.162, "c": 8.04}, "sites": [["Bi", "3a", 0, 0, 0], ["B", "3a", 0, 0, 0.4967], ["O", "9b", 0.1532, 0.8468, 0.4836]], "relaxed_in": "r²SCAN", "starting_structure": "a calculated one from the Open Quantum Materials Database"}, "ground_state": {"method": "r²SCAN", "program": "our DFT code", "energy_above_hull_meV_per_atom": 44, "magnetic_order": "none"}, "notes_on_the_results": {"notes": ["The remaining notes are on the crystal's structure and ground state.", "Another structure of this formula, a measured one (COD 7209481) in space group P2_1/c, lies 43 meV per atom below the crystal.", "Without spin–orbit coupling, a wide gap in r²SCAN of an oxide of Bi is typically within about 10% of the measured edge of absorption."]}, "run_times": {"this_property": ["Our DFT code, r²SCAN single point with density of states (5 atoms, 7×7×7 k-mesh, 14×14×14 k-mesh for the density of states): 30 s on 4 vCPUs (Intel Xeon)."]}}